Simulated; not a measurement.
{"formula": "ZrO2", "space_group": "P2_1/c", "property": "point defect", "of": {"defect": "Gd on Zr's site"}, "method": {"name": "HSE06 supercell at one k-point, with the atoms relaxed from where r²SCAN left them after a search in PBEsol, and corrected for its size, with r²SCAN's changes of energy in a larger supercell of 144 atoms, with the 4f electrons of Gd held in the core, as many as Gd³⁺ has", "program": "VASP 6.6.1, with our DFT code for the band gap and the permittivities, and pydefect 0.10.1 for the correction", "known_error": "This sort of defect wasn't checked systematically, but donors' levels deeper than 0.1 eV were 0.3 eV from measured ones on average, and anion vacancies' 0.5 eV; any level at which the 4f shell of Gd gains or loses an electron is missing, and so is any charge that needs one; those tests had no larger supercell and no relaxation in the hybrid. This method failed a later check on impurities of many sorts, though it would have passed without the cases in Ge. It missed 11 of 52 measured levels, and we allowed at most a fifth. With each missed one put at a band edge, it was off by 17% of the gap on average, and a guess of mid-gap by 24%. That leaves out 54 more, which it hadn't settled or hadn't been run for. Of the 33 in hosts other than Ge it missed 2, and was off by 9%, against that guess's 24%."}, "notes": ["Charges from +1 to −1 were calculated, in a supercell of 72 atoms whose images lie 9.6 Å apart. There, at one mean-value k-point, away from Γ, VASP relaxed 29 defect structures with PBEsol, and then, with r²SCAN, the best at each charge that the defect held. A relaxation stops, often at its first step in the second functional, once it is predicted to gain under 4 meV more in the first or 8 meV in the second, and that gain is counted. One that runs out of steps may have up to 50 meV left. The size correction (after Kumagai and Oba) uses a static permittivity of 17 to 23 by axis.", "The 4f electrons of Gd are held in the core, so any band edge, level or trapping that they would bring is left out.", "This Gd has no valence electron left to give once the defect's charge is −1, so at +1 the further holes are on the host's atoms. Only the nearest neighbours are listed, so longer bonds may be left out.", "The remaining notes are on the crystal's structure and ground state.", "The gap in r²SCAN is typically 20 to 30% too narrow, by our tests."], "caution": "Some of these results are doubtful; see the notes after them.", "values": {"host_band_gap_eV": 5.26, "stable_charges": null, "transition_levels": [{"charges": "+1/-1", "above_valence_band_eV": null, "below_conduction_band_eV": null}]}, "structure": {"cell": {"a": 5.154, "b": 5.225, "c": 5.332, "beta": 99.41}, "sites": [["Zr", "4e", 0.2239, 0.0422, 0.2903], ["O", "4e", 0.0503, 0.7427, 0.5222], ["O", "4e", 0.4313, 0.1674, 0.6551]], "relaxed_in": "r²SCAN", "starting_structure": "a measured one from the Crystallography Open Database"}, "ground_state": {"method": "r²SCAN", "program": "our DFT code", "energy_above_hull_meV_per_atom": 0, "magnetic_order": "none"}, "notes_on_the_results": {"notes": ["VASP then relaxed the perfect cell and three of the defect's structures in HSE06, on the same lattice. The perfect cell's atoms moved by up to 0.01 Å, which gained 0.03 eV, and the defect's structures were given the same moves beforehand. The valence-band top is the perfect cell's highest level, moved by r²SCAN's step from its k-point to the true top. The gap of 5.26 eV is HSE06's by our DFT code on r²SCAN's structure, plus the 0.05 eV by which relaxing widened it at the cell's k-point.", "The study in r²SCAN has these doubts. At a charge of +1, but for the move of the valence-band top to HSE06's, holes are bound hardly more deeply than in the perfect crystal, if at all, and may lie on the host. So that charge isn't counted. Whether a charge more positive than −1 is stable isn't known, since that turns on an energy that this method can't give. The hybrid started only from its structures, so a level beside a charge of +1 isn't settled here either.", "With r²SCAN, VASP also relaxed the states that are stable or nearly so in a larger supercell, of 144 atoms whose images lie 12.5 Å apart, and corrected them likewise. That changed their energies by +0.08 eV at +1, −0.02 eV at 0 and −0.02 eV at −1. HSE06 wasn't run in that cell, and its energies at those charges are given the same changes.", "As the Fermi level rises through the gap, the defect's charge seems to go from +1 to −1. (+1/−1) isn't settled, and came out 0.90 eV above the valence-band top and 4.36 eV below the conduction-band bottom. It takes more than one electron at once (negative U), and there the charge 0 lies 0.38 eV higher.", "Counting from the valence-band top, the study from r²SCAN's energies, in HSE06's gap of 5.21 eV on r²SCAN's structure, has (+1/−1) at 0.79 eV. Not all of that study's levels are settled.", "At a charge of −1, it has 7 O at 2.19 to 2.37 Å, where Zr had 7 O at 2.05 to 2.27 Å. At a charge of +1, it has 7 O at 2.19 to 2.33 Å, where Zr had 7 O at 2.05 to 2.27 Å, and one O atom has moved 1.4 Å off its site, and two O have formed a bond of 1.47 Å.", "The defect's own relaxation in HSE06 gained 0.04 eV at +1, 0.01 eV at 0 and 0.00 eV at −1.", "The following capture's numbers are only for information, and aren't settled, since one of its two states isn't counted as stable. At a charge of 0 the defect can capture an electron from the conduction-band bottom, which frees 4.74 eV. The atoms then move, by 2.5 amu^½ Å in mass-weighted distance, and give 1.29 eV to phonons, so the emission peaks at 3.46 eV. Of that relaxation, 0.34 eV is the correction for the cell's size, mostly for the ions' polarisation beyond it. The motion and its forces are only those within the cell. By the forces that set off that motion, the phonons' mean energy is 52 meV, and so the Huang–Rhys factor is 25. That makes the band 0.61 eV wide at half its height in the cold, and 0.70 eV at 300 K. The two states' parabolas cross 2.3 eV up, which is the classical barrier to capture without light. Any error in HSE06's gap passes into these energies. This capture is at the level (0/−1), 0.51 eV above the valence-band top and 4.74 eV below the conduction-band bottom. That isn't among the levels above, since the state at a charge of 0 misses being stable by 0.38 eV where it comes nearest. In that state, with one unpaired electron and 69% of the atoms' spin on one O, it has 7 O at 2.18 to 2.36 Å, where Zr had 7 O at 2.05 to 2.27 Å.", "HSE06 often makes so wide a gap too narrow, by a few tenths of an eV or, in the widest, by over 2 eV, so levels may lie further from one edge or both than is given, and one just inside the true gap may be missed.", "This defect has settled charges or levels only in r²SCAN, so no other functional confirms them.", "Across a series of dopants on Zr's site in this crystal, r²SCAN, HSE06 and DD-RSH-CAM mostly agree on the trend of the levels that all three give as values. Among 13 dopants, 30 pairs of those levels have the same charges and lie at least 5% of the gap apart in some functional, and all three put 29 of these pairs in the same order. That leaves out any level that one of them doesn't settle, on which they may agree less. On whether a dopant can turn positive, negative, both or neither anywhere in the gap, they agree for 10 of the 10 whose stable charges all three give."]}, "run_times": {"this_property": ["Our DFT code, r²SCAN single point (12 atoms, 72 k-points): 8 s on 4 vCPUs (AMD EPYC).", "Our DFT code, HSE06 single point with band energies (12 atoms, 40 k-points, bands at 5 k-points): 29 s on 16 vCPUs (AMD EPYC).", "Our DFT code, r²SCAN single point with band energies (12 atoms, 126 k-points, bands at 4 k-points): 7 s on 4 vCPUs (AMD EPYC).", "Our DFT code, r²SCAN DFPT Γ-point phonons, permittivity and Born charges with their ground state (12 atoms, 72 k-points, further k-points of its own for the field's response): 28 s on 16 vCPUs (Intel Xeon).", "pydefect, finite-size charge corrections, 43 runs: 1 to 4 s each on 4 vCPUs (AMD EPYC), summing to 1.7 min.", "Its runs, timed or not, include those on the perfect crystal, and the semilocal search for the defect's structures."]}}